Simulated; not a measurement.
{"formula": "CdO", "space_group": "F-43m", "property": "Seebeck coefficient against doping and temperature", "of": {"carriers": "holes"}, "method": {"name": "Boltzmann equation at a constant relaxation time, on HSE06's bands with spin–orbit coupling, as our own script fitted them to its levels and r²SCAN's", "program": "The DFT code and BoltzTraP2 26.3.1", "known_error": "In our tests on five undoped semimetals at 300 K, it had the wrong sign in two, and missed the measured coefficients by 8 to 79 μV/K, while it gave another, Fe₂VAl, a false gap of about 1 eV. In later tests with the DFT code on ScAs and WSi₂, whose bands overlap by over 1 eV, it had the right signs, and missed their small coefficients by up to 7 μV/K. In our tests on 16 doped crystals with gaps under 1 eV in r²SCAN, it missed 66 measured coefficients by 20 μV/K in the median, and nine in ten by under 70."}, "notes": ["BoltzTraP2 interpolated the bands from 103 k-points that symmetry leaves distinct, and misses further points near the edges by about 1 meV.", "Each mass is that of one parabolic band with as many holes and the same conductivity or Seebeck coefficient. Those are of the holes alone, and count the undoped crystal's own among them.", "While one sign of carrier conducts, the coefficient depends on how the relaxation time changes with energy, and not on its length. The second set of values has scattering in proportion to the density of states, which in doped crystals missed measurements by more, nearly always falling short, and sometimes had the wrong sign.", "Doping only moves the Fermi level in the static crystal's bands, which is crude at 10²¹ per cm³. Phonon drag and polarons are left out, and whether the crystal can be so doped or so heated isn't calculated.", "The remaining notes are on the crystal's structure and ground state.", "The gap of an oxide of Zn, Cd, In or tetravalent Sn in r²SCAN is often half the real one."], "caution": "Some of these results are doubtful; see the notes after them.", "values": {"net_doping_per_cm3": [1e+18, 1e+19, 1e+20, 1e+21], "seebeck_coefficient_microvolt_per_K": {"300 K": [663, 466, 273, 104], "600 K": [755, 557, 360, 173], "900 K": [547, 606, 412, 220]}, "seebeck_coefficient_with_scattering_by_density_of_states_microvolt_per_K": {"300 K": [571, 376, 205, 74], "600 K": [674, 497, 304, 132], "900 K": [-590, 316, 356, 174]}, "conductivity_over_relaxation_time_1e18_per_ohm_m_s": {"300 K": [0.016, 0.16, 1.7, 18], "600 K": [0.017, 0.17, 1.7, 18], "900 K": [0.021, 0.17, 1.7, 18]}, "undoped_seebeck_coefficient_microvolt_per_K": {"600 K": -629, "900 K": -397}, "undoped_seebeck_coefficient_with_scattering_by_density_of_states_microvolt_per_K": {"600 K": -772, "900 K": -498}, "undoped_conductivity_over_relaxation_time_1e18_per_ohm_m_s": {"600 K": 0.0006, "900 K": 0.026}, "undoped_carriers_of_each_sign_per_cm3": {"600 K": 3500000000000000.0, "900 K": 1.6e+17}, "fermi_level_below_the_valence_band_top_eV": {"300 K": [-0.12, -0.06, 0.01, 0.11], "600 K": [-0.3, -0.18, -0.06, 0.09], "900 K": [-0.51, -0.33, -0.15, 0.05]}, "conductivity_mass_in_electron_masses": {"300 K": [1.7, 1.7, 1.7, 1.6], "600 K": [1.6, 1.6, 1.6, 1.6], "900 K": [1.6, 1.6, 1.6, 1.6]}, "seebeck_mass_in_electron_masses": {"300 K": [3.7, 3.7, 3.8, 3.8], "600 K": [3.8, 3.8, 3.8, 3.8], "900 K": [3.8, 3.8, 3.8, 3.8]}, "highest_power_factor_over_relaxation_time_1e10_W_per_m_K2_s": {"300 K": 20, "600 K": 53, "900 K": 85}, "doping_at_that_power_factor_per_cm3": {"300 K": 7e+20, "600 K": 1e+21, "900 K": 1e+21}, "seebeck_coefficient_at_that_power_factor_microvolt_per_K": {"300 K": 131, "600 K": 173, "900 K": 220}, "gap_of_these_bands_eV": 0.97}, "structure": {"cell": {"a": 5.072}, "sites": [["Cd", "4a", 0, 0, 0], ["O", "4c", 0.25, 0.25, 0.25]], "relaxed_in": "r²SCAN", "starting_structure": "a calculated one from the Open Quantum Materials Database"}, "ground_state": {"method": "r²SCAN", "program": "dft", "energy_above_hull_meV_per_atom": 93, "magnetic_order": "none"}, "notes_on_the_results": {"notes": ["The bands are r²SCAN's, corrected by a fit to HSE06's own levels at 64 k-points. Near the edges the fit misses a point that is left out of it by about 4 meV, on average.", "The bands have a gap of 0.97 eV, against a gap of 0.02 eV in r²SCAN with spin–orbit coupling.", "Within 0.3 eV of their top, the valence bands have maxima at Γ (one valley) and at Γ (one valley, shared by 2 bands, 0.03 eV lower).", "The undoped crystal's own electrons and holes change the coefficient by 10 μV/K or more up to 10¹⁸ per cm³ at 900 K, and the second set's often at heavier doping and lower temperature too. Those values hang on the gap, and on giving electrons and holes the same relaxation time.", "The undoped values hang on the gap, and the coefficient above all on the assumption that electrons and holes have the same relaxation time. At 600 K they hold only for a perfect crystal, since a real one's defects can outnumber so few carriers. At 600 K the coefficient can be tens of μV/K off, since the sums count no state over 18 kT from the Fermi level. At 300 K the gap is too wide for the sums to give them.", "The highest power factor is sought among the dopings of 10¹⁷ to 10²¹ per cm³ that give the coefficient the carriers' own sign, and leave the Fermi level within 0.5 eV of the gap. At 600 and 900 K it is still rising at one of those limits.", "The remaining notes are on the crystal's structure and ground state.", "The crystal lies 93 meV per atom above another structure of this formula, a measured one (COD 9006671) in space group Fm-3m."]}, "run_times": {"this_property": ["r²SCAN+SOC single point with band energies, 7 runs (2 atoms, 12×12×12 k-mesh): from 6 s (bands at 1 k-point) to 9 s (bands at 58 k-points) on 4 vCPUs (AMD EPYC), summing to 51 s.", "Gaussian-process model of a hybrid's correction to the bands, 3 runs: 1 to 2 s each on 4 vCPUs (AMD EPYC), summing to 5 s.", "HSE06+SOC single point with band energies, 2 runs (2 atoms, 6×6×6 k-mesh, light settings): 14 s (bands at 28 k-points) and 14 s (bands at 20 k-points) on 16 vCPUs (AMD EPYC).", "BoltzTraP2, band interpolation and Boltzmann transport (2 atoms, 8 bands, 103 irreducible k-points): 27 s on 4 vCPUs (AMD EPYC).", "BoltzTraP2, band interpolation and search for valleys (2 atoms, 8 bands, 103 irreducible k-points): 43 s on 4 vCPUs (AMD EPYC).", "Together these used 16 vCPU-minutes."]}}